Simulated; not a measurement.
{"formula": "Cu13Au2", "space_group": "P-1", "property": "Bader charges", "method": {"name": "r²SCAN, with Bader's analysis of the density", "program": "our DFT code", "known_error": "In our tests on over 100 crystals, our DFT code's and VASP's mean charges of an element differed by 0.01 e in the median, and by about 0.3 e at most, in perchlorates, where our DFT code's match a calculation with all the electrons."}, "notes": ["Sites are numbered by element in the order of the structure's list, and are given only where an element's atoms differ by 0.05 e or more.", "A Bader charge is not an oxidation state: in a salt it's usually smaller, and in an alloy it also counts how the atoms share the space.", "Our own script averages the atoms' charges, and gives any maximum of the density on a bond between two like atoms of a non-metal or metalloid to those atoms.", "Electrons between the atoms, as in an electride, count as an atom's unless the density has a maximum there.", "The values leave out spin–orbit coupling."], "structure": {"cell": {"a": 5.759, "b": 5.821, "c": 6.358, "alpha": 68.53, "beta": 69.02, "gamma": 83.86}, "sites": [["Cu", "1a", 0, 0, 0], ["Cu", "2i", 0.0708, 0.7482, 0.3941], ["Cu", "2i", 0.2037, 0.1917, 0.2038], ["Cu", "2i", 0.2704, 0.9405, 0.5987], ["Cu", "2i", 0.3434, 0.6743, 0.9998], ["Cu", "2i", 0.3933, 0.3931, 0.3923], ["Cu", "2i", 0.4742, 0.1263, 0.7977], ["Au", "2i", 0.1419, 0.4659, 0.7881]], "relaxed_in": "r²SCAN", "starting_structure": "a calculated one from the Alexandria database"}, "values": {"mean_charges_e": {"Cu": 0.08, "Au": -0.54}, "charges_of_unlike_sites_e": {"Cu1": 0.1, "Cu2": 0.1, "Cu3": 0.09, "Cu4": 0.05, "Cu5": 0.08, "Cu6": 0.11, "Cu7": 0.06}, "mean_basin_volumes_Å3": {"Cu": 11.5, "Au": 17.6}}, "ground_state": {"method": "r²SCAN", "program": "our DFT code", "energy_above_hull_meV_per_atom": 21, "magnetic_order": "none"}, "run_times": {"this_property": ["Our DFT code, r²SCAN single point with Bader charges (15 atoms, 539 k-points): 2.2 min on 16 vCPUs (Intel Xeon)."]}}